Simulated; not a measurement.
{"formula": "C11H12FIN4O3", "space_group": "P1", "property": "orbital make-up of the electronic states", "method": {"name": "r²SCAN+rVV10, with Löwdin's projections of the states", "program": "our DFT code", "known_error": "In our tests on 61 crystals, our DFT code and VASP agreed within 0.05 eV on a centre and 1 point on a share nine times in ten, but another choice of orbitals often changes a share by 10 to 60% of itself, and typically moves a centre by 0.1 eV, or by 0.3 for an early metal's d and 0.7 for a metal's p."}, "notes": ["Our DFT code projects the states on free atoms' orbitals, made orthogonal by Löwdin's method, and our own script averages over energy, so counts and shares are approximate.", "A shell's centre is the mean energy of the middle 80% of its filled states, over all its element's atoms, and its marks are the means around their 10% and 90% points. Its count includes its share of the bonds, so a formally empty shell has one too.", "Energies are from the valence-band top, and states are counted down to −12 eV. A shell may have gaps between its marks, so its centre is a mean and needn't be a level. Weight in a distant band can pull a mark far out, and the centre too.", "The shares of the highest filled and the lowest empty state are means over any states that are degenerate with them. Those within 0.3 eV can differ, since a flatter band nearby can outweigh that state.", "The rest of the states lies in shells that aren't named, such as most elements' outer s, or in no orbital, as between the atoms.", "These states are calculated without spin–orbit coupling, which would split I 5p.", "The remaining notes are on the crystal's structure and ground state.", "In a crystal of molecules, the gap in r²SCAN+rVV10 was typically 35 to 45% narrower than by G₀W₀ in our tests."], "caution": "Some of these results are doubtful; see the notes after them.", "structure": {"cell": {"a": 5.455, "b": 6.798, "c": 9.003, "alpha": 84.39, "beta": 78.59, "gamma": 71.98}, "sites": [["C", "1a", 0, 0, 0], ["C", "1a", -0.0152, 0.4977, 0.3214], ["C", "1a", 0.1959, 0.1859, 0.4355], ["C", "1a", 0.1766, -0.0324, 0.4388], ["C", "1a", 0.6188, 0.5686, 0.0165], ["C", "1a", 0.6928, 0.469, 0.147], ["C", "1a", 0.716, 0.744, 0.9891], ["C", "1a", 0.7482, 0.8888, 0.8693], ["C", "1a", 0.8465, 0.7431, 0.1088], ["C", "1a", 0.8254, 0.4928, 0.4798], ["C", "1a", 1.0072, 0.322, 0.5636], ["H", "1a", 0.1124, 0.1062, 0.0026], ["H", "1a", 0.2876, 0.4354, 0.5844], ["H", "1a", 0.1118, 0.5962, 0.3183], ["H", "1a", 0.2218, 0.8905, 0.5474], ["H", "1a", 0.3227, 0.8818, 0.3468], ["H", "1a", 0.3983, 0.1763, 0.4426], ["H", "1a", 0.5181, 0.8222, 0.7419], ["H", "1a", 0.6633, 0.3289, 0.2032], ["H", "1a", 0.6966, 0.9851, 0.6516], ["H", "1a", 0.8975, 0.2363, 0.6446], ["H", "1a", 0.9293, -0.0467, 0.3165], ["H", "1a", 0.7596, 0.6406, 0.5343], ["O", "1a", 0.1368, 0.4085, 0.6494], ["O", "1a", 0.1337, 0.2883, 0.2942], ["O", "1a", 0.9228, 0.966, 0.4259], ["N", "1a", -0.0248, 0.877, 0.1238], ["N", "1a", 0.6314, 0.9125, 0.7478], ["N", "1a", 0.8313, 0.576, 0.2044], ["N", "1a", 0.9027, 0.0079, 0.8744], ["I", "1a", 0.4084, 0.4717, 0.886], ["F", "1a", 0.6023, 0.4358, 0.4684]], "relaxed_in": "r²SCAN+rVV10", "starting_structure": "a measured one from the Crystallography Open Database"}, "values": {"filled_shells": {"C 2p": {"electrons_per_atom": 2.4, "centre_eV": -6.17, "lower_mark_eV": -10.0, "upper_mark_eV": -1.9}, "H 1s": {"electrons_per_atom": 0.6, "centre_eV": -6.77, "lower_mark_eV": -10.5, "upper_mark_eV": -3.0}, "O 2p": {"electrons_per_atom": 4.6, "centre_eV": -4.66, "lower_mark_eV": -9.3, "upper_mark_eV": -1.8}, "N 2p": {"electrons_per_atom": 3.5, "centre_eV": -4.99, "lower_mark_eV": -9.8, "upper_mark_eV": -1.3}, "I 5p": {"electrons_per_atom": 4.9, "centre_eV": -2.26, "lower_mark_eV": -5.2, "upper_mark_eV": -0.8}, "F 2p": {"electrons_per_atom": 5.3, "centre_eV": -6.52, "lower_mark_eV": -9.8, "upper_mark_eV": -4.2}}, "shares_within_0.3_eV_of_the_valence_band_top_percent": {"C 2p": 50, "N 2p": 26, "I 5p": 21, "O 2p": 1, "the rest": 1}, "shares_within_0.3_eV_of_the_conduction_band_bottom_percent": {"C 2p": 69, "N 2p": 22, "H 1s": 1, "I 5p": 1, "the rest": 6}, "shares_of_the_highest_filled_state_percent": {"C 2p": 50, "N 2p": 25, "I 5p": 21, "O 2p": 1, "the rest": 2}, "shares_of_the_lowest_empty_state_percent": {"C 2p": 70, "N 2p": 22, "H 1s": 1, "I 5p": 1, "the rest": 6}}, "ground_state": {"method": "r²SCAN+rVV10", "program": "our DFT code", "energy_above_hull_meV_per_atom": 299, "magnetic_order": "none"}, "notes_on_the_results": {"notes": ["What a shell has below the lowest energy that is counted, as in the 2s bands of N, O and F, is left out, so its count can be short. That limit may run through a band here, so the marks and centres of C 2p and H 1s may depend on it.", "The remaining notes are on the crystal's structure and ground state.", "The crystal's relaxation moved far from the starting structure.", "Its volume ends 6% smaller than in the measured structure from which it began. The calculation leaves out thermal and zero-point expansion."]}, "run_times": {"this_property": ["Our DFT code, r²SCAN+rVV10 single point with density of states (32 atoms, 60 k-points, 693-point k-mesh for the density of states): 3.3 min on 16 vCPUs (Intel Xeon)."]}}